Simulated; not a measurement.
{"formula": "Ge7Si9", "space_group": "P1", "property": "band gap", "method": {"name": "HSE06, without phonons or spin–orbit coupling, but for the values that name the coupling", "program": "dft", "known_error": "In our tests on 150 semiconductors to which it gave 1 to 4 eV, HSE06 missed the measured gap by 0.3 eV on average, and was up to about 1 eV too narrow in ionic ones."}, "notes": ["HSE06's band edges were sought on its k-mesh, at points where the ground state's bands lie at or near their edges, and where its own levels pointed to a narrower gap. So a place that symmetry doesn't fix is usually taken from those bands, and is only rough.", "In our tests on 16 gaps under 4 eV, HSE06 with the coupling was 0.2 eV narrower than measured on average, and it can be 1 eV narrower in an ionic crystal.", "Coordinates of k are in the reciprocal axes of the conventional cell."], "structure": {"cell": {"a": 6.78, "b": 7.827, "c": 13.557, "alpha": 90.01, "beta": 99.57, "gamma": 106.76}, "sites": [["Ge", "1a", 0, 0, 0], ["Ge", "1a", 0.0015, 0.2531, 0.2555], ["Ge", "1a", 0.1215, 0.5346, 0.8435], ["Ge", "1a", 0.1258, 0.2879, 0.0949], ["Ge", "1a", 0.4923, 0.8747, 0.1268], ["Ge", "1a", 0.4906, 0.127, 0.874], ["Ge", "1a", 0.4923, 0.8735, 0.6248], ["Ge", "1a", 0.4969, 0.6277, 0.3798], ["Ge", "1a", 0.6184, 0.1606, 0.2229], ["Ge", "1a", 0.6187, 0.9049, 0.9677], ["Ge", "1a", 0.6229, 0.412, 0.9706], ["Ge", "1a", 0.6242, 0.1624, 0.7174], ["Ge", "1a", 0.6278, 0.6572, 0.2218], ["Ge", "1a", 0.993, 0.5011, 0.5024], ["Si", "1a", 0.003, 0.7542, 0.253], ["Si", "1a", 0.1157, 0.0312, 0.8411], ["Si", "1a", 0.1154, 0.7848, 0.5952], ["Si", "1a", 0.1186, 0.7798, 0.0965], ["Si", "1a", 0.1218, 0.5375, 0.3464], ["Si", "1a", 0.1242, 0.0302, 0.3485], ["Si", "1a", 0.1238, 0.2815, 0.5957], ["Si", "1a", 0.494, 0.1265, 0.3802], ["Si", "1a", 0.494, 0.3795, 0.6253], ["Si", "1a", 0.4971, 0.6265, 0.873], ["Si", "1a", 0.4998, 0.3795, 0.127], ["Si", "1a", 0.6166, 0.4047, 0.4721], ["Si", "1a", 0.621, 0.6556, 0.7192], ["Si", "1a", 0.6255, 0.9124, 0.4704], ["Si", "1a", 0.9918, 0.7533, 0.7489], ["Si", "1a", 0.9965, 0.0027, 0.5023], ["Si", "1a", 0.9983, 0.5058, 0.0015], ["Si", "1a", 0.9989, 0.2509, 0.7496]], "relaxed_in": "r²SCAN", "starting_structure": "a calculated one from the Open Quantum Materials Database"}, "values": {"band_gap_eV": 1.05, "gap_type": "indirect", "valence_top_at": "Γ", "conduction_bottom_at": "near k = (0.4, 0, −0.39)", "least_direct_gap_eV": 1.18, "least_direct_gap_at": "near k = (0.06, −0.04, 0)", "band_gap_with_spin_orbit_eV": 1.0}, "ground_state": {"method": "r²SCAN", "program": "dft", "energy_above_hull_meV_per_atom": 9, "band_gap_eV": 0.72, "magnetic_order": "none"}, "notes_on_the_results": {"notes": ["The gap with spin–orbit coupling is HSE06's, less the 0.05 eV that the coupling takes from the gap in r²SCAN on this structure."]}, "run_times": {"this_property": ["HSE06 single point with band energies (32 atoms, 18 k-points, bands at 9 k-points): 66 s on 32 vCPUs (AMD EPYC).", "r²SCAN+SOC single point with band energies (32 atoms, 24 k-points, with a search for the band edges over many further k-points): 3.8 min on 16 vCPUs (AMD EPYC).", "Together these used 97 vCPU-minutes.", "Of these, the runs added for a study of the band edges with spin–orbit coupling (methods run: r²SCAN+SOC) used 61 vCPU-minutes.", "A calculation may also rest on runs that weren't added for it."]}}